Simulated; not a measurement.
{"formula": "LaGaO3", "space_group": "I4/mcm", "property": "Seebeck coefficient against doping and temperature", "of": {"carriers": "electrons"}, "method": {"name": "Boltzmann equation at a constant relaxation time, on HSE06's bands with spin–orbit coupling, as our own script fitted them to its levels and r²SCAN's", "program": "The DFT code and BoltzTraP2 26.3.1", "known_error": "In our only tests with gaps over 1 eV in r²SCAN, on three oxides and TiCoSb, whose gaps reach 2.2 eV, it fell short of all 14 measured coefficients, typically by a third."}, "notes": ["BoltzTraP2 interpolated the bands from 208 k-points that symmetry leaves distinct, and misses further points near the edges by about 2 meV.", "Each mass is that of one parabolic band with as many electrons and the same conductivity or Seebeck coefficient.", "The values without an axis are for grains of all orientations side by side.", "While one sign of carrier conducts, the coefficient depends on how the relaxation time changes with energy, and not on its length. The second set of values has scattering in proportion to the density of states, which in doped crystals missed measurements by more, nearly always falling short, and sometimes had the wrong sign.", "Doping only moves the Fermi level in the static crystal's bands, which is crude at 10²¹ per cm³. Phonon drag and polarons are left out, and whether the crystal can be so doped or so heated isn't calculated.", "The remaining notes are on the crystal's structure and ground state.", "The gap in r²SCAN is typically 20 to 30% too narrow, by our tests."], "caution": "Some of these results are doubtful; see the notes after them.", "structure": {"cell": {"a": 5.471, "c": 7.847}, "sites": [["La", "4b", 0, 0.5, 0.25], ["Ga", "4c", 0, 0, 0], ["O", "4a", 0, 0, 0.25], ["O", "8h", 0.1996, 0.6996, 0]], "relaxed_in": "r²SCAN", "starting_structure": "a calculated one from the Open Quantum Materials Database"}, "values": {"net_doping_per_cm3": [1e+18, 1e+19, 1e+20, 1e+21], "seebeck_coefficient_microvolt_per_K": {"300 K": [-415, -226, -78, null], "600 K": [-510, -314, -136, null], "900 K": [-564, -368, -181, null]}, "seebeck_coefficient_with_scattering_by_density_of_states_microvolt_per_K": {"300 K": [-362, -176, -56, null], "600 K": [-460, -266, -100, null], "900 K": [-513, -316, -134, null]}, "seebeck_coefficient_by_axis_microvolt_per_K": {"a": {"300 K": [-415, -225, -78, null], "600 K": [-510, -314, -136, null], "900 K": [-564, -367, -181, null]}, "c": {"300 K": [-416, -227, -78, null], "600 K": [-512, -316, -137, null], "900 K": [-565, -368, -182, null]}}, "conductivity_over_relaxation_time_1e18_per_ohm_m_s": {"300 K": [0.05, 0.49, 4.9, null], "600 K": [0.049, 0.48, 4.8, null], "900 K": [0.048, 0.48, 4.7, null]}, "conductivity_over_relaxation_time_by_axis_1e18_per_ohm_m_s": {"a": {"300 K": [0.053, 0.52, 5.1, null], "600 K": [0.051, 0.51, 5.0, null], "900 K": [0.05, 0.5, 4.9, null]}, "c": {"300 K": [0.045, 0.44, 4.4, null], "600 K": [0.044, 0.44, 4.4, null], "900 K": [0.043, 0.43, 4.3, null]}}, "fermi_level_above_the_conduction_band_bottom_eV": {"300 K": [-0.06, 0.01, 0.13, null], "600 K": [-0.18, -0.05, 0.12, null], "900 K": [-0.31, -0.13, 0.09, null]}, "conductivity_mass_in_electron_masses": {"300 K": [0.56, 0.57, 0.58, null], "600 K": [0.58, 0.58, 0.59, null], "900 K": [0.59, 0.59, 0.6, null]}, "seebeck_mass_in_electron_masses": {"300 K": [0.54, 0.55, 0.58, null], "600 K": [0.57, 0.57, 0.57, null], "900 K": [0.58, 0.58, 0.59, null]}, "highest_power_factor_over_relaxation_time_1e10_W_per_m_K2_s": {"300 K": 3.3, "600 K": 8.8, "900 K": 19}, "doping_at_that_power_factor_per_cm3": {"300 K": 5e+19, "600 K": 1e+20, "900 K": 8e+20}, "seebeck_coefficient_at_that_power_factor_microvolt_per_K": {"300 K": -115, "600 K": -138, "900 K": -74}, "with_a_coefficient_of_at_least_100_microvolt_per_K": {"highest_power_factor_over_relaxation_time_1e10_W_per_m_K2_s": {"900 K": 17}, "doping_at_that_power_factor_per_cm3": {"900 K": 4e+20}, "seebeck_coefficient_at_that_power_factor_microvolt_per_K": {"900 K": -100}}, "gap_of_these_bands_eV": 4.87}, "ground_state": {"method": "r²SCAN", "program": "dft", "energy_above_hull_meV_per_atom": 6, "magnetic_order": "none"}, "notes_on_the_results": {"notes": ["The bands are r²SCAN's, corrected by a fit to HSE06's own levels at 54 k-points. Near the edges the fit misses a point that is left out of it by about 4 meV, on average.", "The bands have a gap of 4.87 eV, against a gap of 3.98 eV in r²SCAN with spin–orbit coupling. HSE06 places f bands only roughly, so these results would be unreliable if the narrow f bands of La lay near a band edge, which this calculation doesn't tell.", "Within 0.3 eV of their bottom, the conduction bands have minima at Γ (one valley).", "A null Seebeck coefficient at one doping is where the Fermi level would lie over 0.5 eV beyond the gap, which wasn't calculated.", "The highest power factor is sought among the dopings of 10¹⁷ to 10²¹ per cm³ that give the coefficient the carriers' own sign, and leave the Fermi level within 0.5 eV of the gap. At 900 K it is still rising at one of those limits. At 900 K its coefficient is under 100 μV/K in size, so the carriers' own conduction of heat would leave a poor thermoelectric.", "The remaining notes are on the crystal's structure and ground state.", "The crystal lies 6 meV per atom above another structure of this formula, a measured one (COD 1526869) in space group Pnma."]}, "run_times": {"this_property": ["r²SCAN+SOC single point with band energies, 3 runs (10 atoms, 75 k-points): from 10 s (bands at 40 k-points) to 20 s (bands at 91 k-points) on 16 vCPUs (Intel Xeon), summing to 49 s.", "r²SCAN+SOC single point with band energies, 3 runs (10 atoms, 75 k-points): from 16 s (bands at 10 k-points) to 18 s (bands at 16 k-points) on 4 vCPUs (Intel Xeon), summing to 51 s.", "Gaussian-process model of a hybrid's correction to the bands, 3 runs: 1 to 2 s each on 4 vCPUs (AMD EPYC), summing to 4 s.", "HSE06+SOC single point with band energies, 2 runs (10 atoms, 3×3×3 k-mesh, light settings): 40 s (bands at 20 k-points) and 1.9 min (bands at 28 k-points) on 16 vCPUs (Intel Xeon).", "BoltzTraP2, band interpolation and Boltzmann transport (10 atoms, 10 bands, 208 irreducible k-points): 7 s on 4 vCPUs (AMD EPYC).", "BoltzTraP2, band interpolation and search for valleys (10 atoms, 10 bands, 208 irreducible k-points): 4 s on 4 vCPUs (AMD EPYC).", "Together these used 58 vCPU-minutes."]}}